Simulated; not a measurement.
{"formula": "CrP2F", "space_group": "Cmcm", "property": "Bader charges", "method": {"name": "r²SCAN, with Bader's analysis of the density", "program": "our DFT code", "known_error": "In our tests on over 100 crystals, our DFT code's and VASP's mean charges of an element differed by 0.01 e in the median, and by about 0.3 e at most, in perchlorates, where our DFT code's match a calculation with all the electrons."}, "notes": ["A Bader charge is not an oxidation state: in a salt it's usually smaller, and in an alloy it also counts how the atoms share the space.", "Our own script averages the atoms' charges, and gives any maximum of the density on a bond between two like atoms of a non-metal or metalloid to those atoms.", "Electrons between the atoms, as in an electride, count as an atom's unless the density has a maximum there.", "The remaining notes are on the crystal's structure and ground state.", "r²SCAN can give a metal moments that are too large, or that the real one lacks, and can choose the wrong order."], "caution": "The crystal's structure or ground state is in some doubt; see the notes after the results.", "values": {"mean_charges_e": {"Cr": 1.28, "P": -0.22, "F": -0.84}, "mean_basin_volumes_Å3": {"Cr": 12.6, "P": 18.9, "F": 12.7}}, "structure": {"cell": {"a": 4.062, "b": 5.323, "c": 11.687}, "sites": [["Cr", "4c", 0, 0.1909, 0.25], ["P", "8f", 0, 0.1941, 0.0351], ["F", "4c", 0, 0.7111, 0.25]], "relaxed_in": "r²SCAN", "starting_structure": "a calculated one from the Alexandria database"}, "ground_state": {"method": "r²SCAN", "program": "our DFT code", "energy_above_hull_meV_per_atom": 366, "magnetic_order": "antiferromagnetic"}, "notes_on_the_results": {"notes": ["The remaining notes are on the crystal's structure and ground state.", "The crystal's relaxation began in space group I-42d with 8 atoms in the primitive cell, and didn't keep that symmetry.", "Against the structure on which the magnetic orders were first compared, the lowest one's relaxation strains the crystal by up to 21.0% and shifts atoms by up to 0.87 Å."]}, "run_times": {"this_property": ["Our DFT code, r²SCAN single point with Bader charges (16 atoms, 378 k-points, spin-polarised): 48 s on 16 vCPUs (Intel Xeon)."]}}